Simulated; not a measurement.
{"formula": "Ba12Pd5Au", "space_group": "C2/m", "property": "Mössbauer parameters", "of": {"nucleus": "197Au"}, "method": {"name": "r²SCAN+rVV10", "program": "dft", "known_error": "Those of linear gold(I) were 11 to 38% too small, and those of square-planar gold(III) up to 1.9 mm/s off, most of all where the measured one is near zero."}, "notes": ["Spin–orbit coupling is left out, which can move the gradients at and beside Au. In our tests it moved some heavy elements' by next to nothing, and Bi's in Bi₂Se₃ by over half.", "The line was fitted to shifts from −1.47 to +2.45 mm/s, so one outside that range may be further off."], "values": {"sites": {"Au": {"isomer_shift_mm_per_s": null, "quadrupole_splitting_mm_per_s": -0.27, "Vzz_1e21_V_per_m2": -2.58, "asymmetry": 0.02, "Vzz_axis": "at 56° to its shortest bond (to Ba)"}}}, "structure": {"cell": {"a": 7.943, "b": 13.759, "c": 15.242, "beta": 79.96}, "sites": [["Ba", "4i", 0.1964, 0, 0.3837], ["Ba", "4i", 0.3723, 0, 0.8845], ["Ba", "8j", 0.1286, 0.1666, 0.1134], ["Ba", "8j", 0.2102, 0.3288, 0.3836], ["Pd", "2a", 0, 0, 0], ["Pd", "4g", 0, 0.3341, 0], ["Pd", "4h", 0, 0.1667, 0.5], ["Au", "2d", 0, 0.5, 0.5]], "relaxed_in": "r²SCAN+rVV10", "starting_structure": "a calculated one from the Alexandria database"}, "ground_state": {"method": "r²SCAN+rVV10", "program": "dft", "energy_above_hull_meV_per_atom": 5, "magnetic_order": "none", "kind_of_order_is_decided_in_this_method": false}, "notes_on_the_results": {"notes": ["The parameters are for atoms at rest. Velocities are for the γ ray of 77.3 keV. The splitting has the sign of eQVzz, for the ground level's tabulated quadrupole moment Q of +547 mb (Stone, IAEA, INDC(NDS)-0833, 2021).", "At Au the isomer shift comes out as +8.95 mm/s.", "At Au, a coarser mesh of k-points changes the quadrupole splitting by 0.03 mm/s.", "By Löwdin's projections in the DFT code, Au's d orbitals hold 9.68 electrons, and dxy + dx²−y² − (dxz + dyz)/2 − dz² is 0.00, with z along the axis of Vzz. These counts move charge from anions to cations, so they compare only between sites with like neighbours, and to about 0.03 electron. A positive imbalance makes Vzz more positive, but uneven p orbitals, which aren't counted, often outweigh it.", "The isomer shift is against a source in Pt, from the density at the nucleus by a straight line that is fitted to the measured shifts of 12 sites. It misses those by nearly a fifth of their range, so the shift isn't given as a value."]}, "run_times": {"this_property": ["r²SCAN+rVV10 single point with electric field gradients (18 atoms, 256 k-points): 94 s on 16 vCPUs (Intel Xeon).", "r²SCAN+rVV10 single point with electric field gradients on a coarser k-mesh as a check (18 atoms, 120 k-points): 4.2 min on 4 vCPUs (Intel Xeon).", "r²SCAN+rVV10 single point (18 atoms, 120 k-points): 64 s on 16 vCPUs (AMD EPYC).", "Together these used 59 vCPU-minutes."]}}